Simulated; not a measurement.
{"formula": "SrLaAg2", "space_group": "P4/mmm", "property": "Bader charges", "method": {"name": "r²SCAN, with Bader's analysis of the density", "program": "our DFT code", "known_error": "In our tests on over 100 crystals, our DFT code's and VASP's mean charges of an element differed by 0.01 e in the median, and by about 0.3 e at most, in perchlorates, where our DFT code's match a calculation with all the electrons."}, "notes": ["A Bader charge is not an oxidation state: in a salt it's usually smaller, and in an alloy it also counts how the atoms share the space.", "Our own script averages the atoms' charges, and gives any maximum of the density on a bond between two like atoms of a non-metal or metalloid to those atoms.", "Electrons between the atoms, as in an electride, count as an atom's unless the density has a maximum there."], "caution": "The crystal's structure or ground state is in some doubt; see the notes after the results.", "values": {"mean_charges_e": {"Sr": 1.29, "La": 1.33, "Ag": -1.31}, "mean_basin_volumes_Å3": {"Sr": 22.1, "La": 24.6, "Ag": 34.4}}, "structure": {"cell": {"a": 3.852, "c": 7.781}, "sites": [["Sr", "1a", 0, 0, 0], ["La", "1b", 0, 0, 0.5], ["Ag", "2h", 0.5, 0.5, 0.2752]], "relaxed_in": "r²SCAN", "starting_structure": "a calculated one from the Alexandria database"}, "ground_state": {"method": "r²SCAN", "program": "our DFT code", "energy_above_hull_meV_per_atom": 21, "magnetic_order": "none"}, "notes_on_the_results": {"notes": ["The remaining notes are on the crystal's structure and ground state.", "Learned potentials relaxed some other structures of this formula and put them higher, and DFT didn't calculate them, so one may still be lower."]}, "run_times": {"this_property": ["Our DFT code, r²SCAN single point with Bader charges (4 atoms, 1,728 k-points): 20 s on 4 vCPUs (AMD EPYC)."]}}